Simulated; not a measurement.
{"formula": "La2YAgS5", "space_group": "Cmc2_1", "property": "lattice thermal conductivity", "of": {"temperature_K": 300}, "method": {"name": "the phonons' Boltzmann equation with three-phonon, four-phonon and isotope scattering, and wave-like tunnelling between branches, on forces from r²SCAN", "program": "The DFT code, phono3py 4.13 and FourPhonon 1.3, with our own scripts for the force constants", "known_error": "In our test of r²SCAN near 300 K on 7 crystals with such strongly damped phonons, it was typically a factor of 1.4 from the measured value, and mostly too low."}, "notes": ["La and Y are ordered here on sites with like surroundings, over which a real sample may mix them at random. The conductivity is the ordered model's. Scattering by disorder is left out, so the disordered alloy's may be several times lower, above all where it mixes unlike masses.", "The conductivity is a mean over directions, for the perfect lattice as it is at 0 K, whether or not that survives to this temperature.", "The force constants were fitted to the forces in 78 randomly displaced supercells, with Born charges found by perturbation theory with r²SCAN.", "The strongest bonds set the cubic forces' share, which says little of a loosely held atom.", "The carriers' medians are weighted by the heat that each mode carries, and that of the free path needn't be the product of the other two. These medians follow whichever modes still carry the heat, so more scattering can raise them.", "The carriers' speed along a direction is only its part that way, and the figures that name no direction are of the mean.", "Branches are counted from the lowest at each wavevector.", "The phonons' mesh has 390 wavevectors, and a listed mode's share of the heat is that of all its equivalent wavevectors together. The modes nearest Γ also stand for the longer waves that the mesh misses, so their shares, and those of the lowest frequencies, depend on the mesh. The four-phonon rates are sampled at random, so the lifetime and share of a mode that is scattered mostly that way can be far off.", "Tunnelling between branches is in the conductivity, and is left out of the shares of the heat and of the medians.", "An element's sites are numbered in the order in which the structure lists them.", "Wavevectors q are in the reciprocal axes of the conventional cell. After ≡ comes the shortest equivalent one.", "The remaining notes are on the crystal's structure and ground state.", "r²SCAN puts Cu's and Ag's filled d levels too high, so such a compound's gap is typically 0.6 to 1.1 eV too narrow, and can close."], "caution": "Some of these results are doubtful; see the notes after them.", "values": {"conductivity_W_per_m_K": 0.74, "conductivity_by_axis_W_per_m_K": {"a": 1.1, "b": 0.54, "c": 0.54}, "isotopically_pure_conductivity_W_per_m_K": 0.74, "conductivity_in_100_nm_grains_W_per_m_K": 0.71, "conductivity_by_axis_within_one_100_nm_grain_W_per_m_K": {"a": 1.1, "b": 0.52, "c": 0.52}, "frequency_below_which_heat_is_carried_in_100_nm_grains_cm-1": {"50%": 75, "90%": 144}, "percent_of_heat_by_the_lowest_three_branches_in_100_nm_grains": 12, "lattice_thermal_diffusivity_mm2_per_s": 0.44, "isochoric_heat_capacity_MJ_per_m3_K": 1.68, "heat_carriers": {"median_free_path_nm": 2.8, "median_speed_km_per_s": 1.5, "median_lifetime_ps": 1.9, "percent_of_heat_capacity_that_carries_half_the_heat": 4.3}, "heat_carriers_along_the_best_direction": {"median_speed_km_per_s": 1.4, "median_lifetime_ps": 1.8, "percent_of_heat_capacity_that_carries_half_the_heat": 3.3}, "heat_carriers_along_the_worst_direction": {"median_speed_km_per_s": 1.1, "median_lifetime_ps": 2.1, "percent_of_heat_capacity_that_carries_half_the_heat": 1.3}, "frequency_below_which_heat_is_carried_cm-1": {"50%": 72, "90%": 142}, "percent_of_heat_by_frequency_cm-1": {"0 to 20": 7, "20 to 40": 14, "40 to 60": 17, "60 to 80": 20, "80 to 100": 12, "100 to 120": 12, "120 to 140": 8, "140 to 160": 4, "160 to 180": 1, "180 to 200": 2, "over 200": 5}, "percent_of_heat_by_branch": {"1": 3, "2": 7, "3": 3, "4": 3, "5": 13, "6": 5, "7 to 54": 67}, "modes_that_carry_the_most_heat": [{"branch": 5, "at": "q = (1/13, 0, 0)", "equivalent_wavevectors": 2, "frequency_cm-1": 32, "speed_km_per_s": 4.4, "lifetime_ps": 12, "percent_of_heat": 5.0}, {"branch": 2, "at": "q = (0, 0, 1/5)", "equivalent_wavevectors": 2, "frequency_cm-1": 13, "speed_km_per_s": 2.2, "lifetime_ps": 28, "percent_of_heat": 2.4}, {"branch": 2, "at": "q = (0, 1/3, 0)", "equivalent_wavevectors": 2, "frequency_cm-1": 16, "speed_km_per_s": 2.3, "lifetime_ps": 19, "percent_of_heat": 2.3}, {"branch": 9, "at": "q = (1/13, 1/3, 2/5)", "equivalent_wavevectors": 8, "frequency_cm-1": 67, "speed_km_per_s": 3.1, "lifetime_ps": 2.5, "percent_of_heat": 1.3}, {"branch": 8, "at": "q = (0, 0, 2/5)", "equivalent_wavevectors": 2, "frequency_cm-1": 54, "speed_km_per_s": 4.2, "lifetime_ps": 4.1, "percent_of_heat": 1.0}, {"branch": 5, "at": "q = (1/13, 0, 1/5)", "equivalent_wavevectors": 4, "frequency_cm-1": 34, "speed_km_per_s": 3.0, "lifetime_ps": 3.0, "percent_of_heat": 1.0}, {"branch": 7, "at": "q = (1/13, 1/3, 1/5)", "equivalent_wavevectors": 8, "frequency_cm-1": 55, "speed_km_per_s": 3.1, "lifetime_ps": 1.3, "percent_of_heat": 0.8}, {"branch": 9, "at": "q = (0, 1/3, 2/5)", "equivalent_wavevectors": 4, "frequency_cm-1": 61, "speed_km_per_s": 4.0, "lifetime_ps": 1.8, "percent_of_heat": 0.8}], "heat_capacity_weighted_anharmonic_linewidth_percent_of_frequency": 7.4, "that_linewidth_without_four_phonon_scattering_percent": 4.4, "cubic_forces_at_classical_thermal_displacements_percent_of_harmonic": 18, "four_phonon_percent_of_heat_carrying_phonons_scattering": 17, "tunnelling_percent_of_conductivity": 34}, "structure": {"cell": {"a": 4.048, "b": 16.773, "c": 12.232}, "sites": [["Ag", "4a", 0, 0.027, 0], ["La", "4a", 0, 0.3743, 0.1668], ["La", "4a", 0, 0.3886, 0.7862], ["Y", "4a", 0, 0.3056, 0.4659], ["S", "4a", 0, 0.0008, 0.6954], ["S", "4a", 0, 0.1433, 0.4704], ["S", "4a", 0, 0.1944, 0.1215], ["S", "4a", 0, 0.2113, 0.8109], ["S", "4a", 0, 0.4528, 0.3911]], "relaxed_in": "r²SCAN", "starting_structure": "a calculated one from the Alexandria database"}, "ground_state": {"method": "r²SCAN", "program": "dft", "energy_above_hull_meV_per_atom": 42, "magnetic_order": "none"}, "notes_on_the_results": {"notes": ["The conductivity would be 29% higher without four-phonon scattering, and 5% lower in the relaxation-time approximation.", "Our own correction for the longest sound waves, which phono3py's mesh samples poorly, gives 4% of the conductivity.", "The grains' walls are taken to scatter every phonon. The conductivity in grains includes 0.25 W/(m K) of tunnelling, which was calculated again with the walls' scattering added to the modes' widths. The values by axis within one grain include tunnelling.", "Tunnelling isn't calculated again for the mean values without four-phonon scattering and with one isotope of each element, but is held at 0.25 W/(m K).", "By the fitted force constants, the lowest optical mode at Γ is 13 cm⁻¹, moving the atoms mostly along a, with 62% of its kinetic energy on Ag, 21% on La (11% on La2) and 16% on S; and the lowest mode of the waves that double the cell, at the zone-boundary point q = (1, 0, 0) ≡ (0, 1, 0), is 10 cm⁻¹, moving the atoms mostly along a, with 61% of its kinetic energy on Ag, 18% on S and 17% on La (14% on La1). Under 40 cm⁻¹ the fit can be off by tens of cm⁻¹, and can hide a weak instability. A mode can be low because its atoms are heavy, so these shares needn't show which atom is held most loosely.", "At 300 K its phonons are strongly damped. Heat then also shifts their frequencies, which is left out, and can change the value by a third or more.", "A separate calculation of its harmonic spectrum, by frozen waves, found no imaginary mode at its own wavevectors."]}, "run_times": {"this_property": ["Drawing of randomly displaced supercells: 2 s on 4 vCPUs (AMD EPYC).", "r²SCAN single point, 82 runs: from 11 s (72 atoms, 4 k-points) to 65 s (90 atoms, 2×2×2 k-mesh) on 16 vCPUs, summing to 31 min.", "r²SCAN DFPT permittivity and Born charges with their ground state (18 atoms, 120 k-points, further k-points of its own for the field's response): 3.0 min on 16 vCPUs (Intel Xeon).", "phono3py and FourPhonon, phonon Boltzmann transport with three-phonon scattering and randomly sampled four-phonon processes, after a fit of force constants to given forces (18 atoms, 390 three-phonon q-points): 4.3 min on 16 vCPUs (Intel Xeon).", "Together these used 10 vCPU-hours."]}}